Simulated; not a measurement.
{"formula": "NiRhZnGe", "space_group": "I-4m2", "property": "electric field gradients and quadrupole couplings", "method": {"name": "r²SCAN", "program": "our DFT code", "known_error": "In our tests on 74 crystals, 83 quadrupole couplings of various elements lay typically 10% from the measured ones, and within 25% four times in five, though small ones can be far off."}, "notes": ["The gradients are for atoms at rest. Vzz is the tensor's principal value of largest size. A coupling is the size of eQVzz/h, for the isotope's tabulated quadrupole moment Q (Stone, IAEA, INDC(NDS)-0833, 2021).", "The gradient at Ni is less sure than the known error says. In our repeats of gradients over 0.3 × 10²¹ V/m² that passed our other checks, our DFT code's and VASP's sizes differed by over a quarter at 17 of 48 sites of Ni and 12 of 44 of Ir, against 4% of all others."], "caution": "Some of these results are doubtful; see the notes after them.", "values": {"sites": {"Ni": {"Vzz_1e21_V_per_m2": 2.05, "asymmetry": 0.0, "isotope": "61Ni", "quadrupole_coupling_size_MHz": 8.02, "highest_NQR_line_MHz": 4.01}, "Rh": {"Vzz_1e21_V_per_m2": 3.63, "asymmetry": 0.0}, "Zn": {"Vzz_1e21_V_per_m2": -3.18, "asymmetry": 0.0, "Vzz_axis": "along c", "isotope": "67Zn", "quadrupole_coupling_size_MHz": 9.38, "highest_NQR_line_MHz": 2.81}, "Ge": {"Vzz_1e21_V_per_m2": -4.02, "asymmetry": 0.0, "isotope": "73Ge", "quadrupole_coupling_size_MHz": 19.0, "highest_NQR_line_MHz": 3.17}}}, "structure": {"cell": {"a": 3.882, "c": 6.784}, "sites": [["Ni", "2a", 0, 0, 0], ["Rh", "2b", 0, 0, 0.5], ["Zn", "2c", 0, 0.5, 0.25], ["Ge", "2d", 0, 0.5, 0.75]], "relaxed_in": "r²SCAN", "starting_structure": "a calculated one from the Alexandria database"}, "ground_state": {"method": "r²SCAN", "program": "our DFT code", "energy_above_hull_meV_per_atom": 93, "magnetic_order": "none"}, "notes_on_the_results": {"notes": ["At Ni, Rh and Ge, a coarser mesh of k-points may change the gradient by up to a quarter, or by 0.04 × 10²¹ V/m² where it is small."]}, "run_times": {"this_property": ["Our DFT code, r²SCAN single point with electric field gradients (4 atoms, 21,296 k-points): 28 s on 16 vCPUs (AMD EPYC).", "Our DFT code, r²SCAN single point with electric field gradients (4 atoms, 7,776 k-points): 30 s on 4 vCPUs (AMD EPYC).", "Together these used 9.5 vCPU-minutes."]}}